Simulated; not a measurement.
{"formula": "SrNiCuSi", "space_group": "P-6m2", "property": "optical response and colour of a metal", "method": {"name": "r²SCAN", "program": "dft", "known_error": "In our tests on 21 metals, its reflectance near 633 nm missed the measured one by 4 percentage points in the median, but by 19 to 28 in copper, TiN and AuAl₂, and in an earlier test by 38 in VN."}, "notes": ["The spectrum is that of independent particles, without local fields or spin–orbit coupling. The free electrons' damping isn't calculated, but taken as 0.1 eV. The transitions between bands are smeared by 0.1 eV, and their lifetimes, which would smooth peaks and dips, are left out.", "A reflectance is a flat surface's at normal incidence, and the colour is that of its mirror reflection in daylight. They and ε are means over polarisations. The film is free-standing and has that mean ε, and the sunlight is AM1.5G. The sphere is far smaller than the wavelength, and a value for a range is a mean over photon energy. The dip is the lowest clear local minimum from 390 to 750 nm, and its place is only rough.", "r²SCAN puts the filled d bands of Cu too high, so any transitions from them begin too low, in a true metal by some tenths of an eV.", "The lowest plasmon is taken as the first energy at which ε₁ rises through zero with an ε₂ under 2, or under 5 if that zero is sharp. The strongest peak of energy loss can lie far higher. Over 8 eV ε₁ often grazes zero, so the plasmon can be many eV wide, and another zero could have counted. Its energy hasn't been tested against measurement."], "structure": {"cell": {"a": 4.061, "c": 10.578}, "sites": [["Sr", "1a", 0, 0, 0], ["Sr", "1d", "1/3", "2/3", 0.5], ["Ni", "2g", 0, 0, 0.2786], ["Cu", "2h", "1/3", "2/3", 0.213], ["Si", "2i", "2/3", "1/3", 0.2589]], "relaxed_in": "r²SCAN", "starting_structure": "a calculated one from the Open Quantum Materials Database"}, "values": {"unscreened_plasma_energy_of_free_electrons_eV": 5.04, "least_unscreened_plasma_energy_over_polarisations_eV": 1.65, "polarisation_of_plasmon_and_onset": "across c", "lowest_plasmon_eV": 12.29, "interband_onset_eV": null, "reflectance_percent": {"450 nm": 49, "550 nm": 46, "633 nm": 54, "650 nm": 55}, "permittivity_at_633_nm": {"ε1": -3.7, "ε2": 8.7}, "dip_in_reflectance": {"wavelength_nm": 530, "reflectance_percent": 45}, "interband_ε2": {"0.5 eV": 37, "0.75 eV": 26, "1 eV": 14, "1.25 eV": 10, "1.5 eV": 12, "2 eV": 8.1, "3 eV": 5.2, "5 eV": 4.3}, "plasmonic_quality_−ε1/ε2_at_633_nm": 0.43, "colour_CIELAB": {"L*": 75, "a*": 5, "b*": 0, "C*": 5}, "sunlight_absorbed_by_an_opaque_piece_percent": 41, "daylight_through_a_10_nm_film_percent": 46, "width_of_hyperbolic_range_eV": 0.47, "absorption_of_a_small_sphere_in_water_um2_per_um3": {"400 to 700 nm": 33, "700 to 1350 nm": 5.4}, "mean_interband_ε2_from_800_to_2500_nm": 18}, "ground_state": {"method": "r²SCAN", "program": "dft", "energy_above_hull_meV_per_atom": 7, "magnetic_order": "none"}, "notes_on_the_results": {"notes": ["The free electrons' plasma energy is 5.04 eV (6.1 across c and 1.6 along c). The plasmon is given for light polarised across c, where the crystal conducts best. That polarisation's ε₁ first rises through zero at 3.32 eV, but with an ε₂ of 3.9 that is too damped to count as a plasmon. With such a loss a zero counts only if its width is under a fifth of its energy, and this one's width is 0.95 eV. The lowest zero that is sharp, or has little loss, is the plasmon at 12.29 eV.", "Up to 8 eV, the mean ε₂ of the transitions between bands has local peaks of 7.4 at 4.4 eV and 6.0 at 6.2 eV. For light polarised across c, the ε₂ of the transitions between bands is already over 1 at 0.3 eV, the lowest energy that is looked at, so no onset is given. A clear window, in which it stays under 1 just above the plasmon, is looked for only where the plasmon lies under 5 eV.", "At 633 nm, by axis, ε is −6.9 + 8.2i across c and 2.6 + 9.7i along c. Depending on the polarisation, it reflects 62% across c and 37% along c, a contrast of 24 points by the unrounded values.", "Between 0.5 and 5 eV, a small sphere of it in water absorbs with its most prominent peak at 4.92 eV, where its cross-section for each volume is 86 μm² per μm³ and ε is −1.7 + 4.3i for the polarisation that absorbs most. The sphere's plasmon needs ε₁ near −3.5 and a small ε₂.", "From 0.86 eV to 1.33 eV the crystal is hyperbolic: ε₁ is negative for one polarisation and positive for another, and in both larger in size than ε₂. The loss matters least at 1.16 eV, where ε is −32 + 14i across c and 15 + 8.9i along c. Its lower end is set by the positive ε₁, and just beyond it ε is 8.8 + 8.9i along c. Its upper end is set by the positive ε₁, and just beyond it ε is 17 + 18i along c."]}, "run_times": {"this_property": ["r²SCAN single point with independent-particle optics (8 atoms, 484 k-points, 117 bands, k·p interpolation between the k-points): 1.8 min on 4 vCPUs (Intel Xeon)."]}}